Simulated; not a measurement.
{"formula": "Sc2S3", "space_group": "P-1", "property": "point defect", "of": {"defect": "N on S's site", "site": ["S", "2i", 0.343, 0.6171, 0.1213]}, "method": {"name": "HSE06 supercell at one k-point, with the atoms held where r²SCAN left them after a search in PBEsol, and corrected for its size", "program": "VASP 6.6.1, with our DFT code for the band gap and the permittivities, and pydefect 0.10.1 for the correction"}, "notes": ["Only the nearest neighbours are listed, so longer bonds may be left out.", "The remaining notes are on the crystal's structure and ground state.", "The gap in r²SCAN is typically 20 to 30% too narrow, by our tests."], "caution": "The crystal's structure or ground state is in some doubt; see the notes after the results.", "structure": {"cell": {"a": 6.41, "b": 6.409, "c": 12.266, "alpha": 79.98, "beta": 85.02, "gamma": 60.04}, "sites": [["Sc", "1a", 0, 0, 0], ["Sc", "1g", 0, 0.5, 0.5], ["Sc", "2i", 0.3324, 0.3327, 0], ["Sc", "2i", 0.3329, 0.8409, 0.4778], ["Sc", "2i", 0.3349, 0.7474, 0.7531], ["S", "2i", 0.0086, 0.7069, 0.8806], ["S", "2i", 0.0258, 0.1134, 0.6186], ["S", "2i", 0.3214, 0.4858, 0.6185], ["S", "2i", 0.3335, 0.0309, 0.8806], ["S", "2i", 0.343, 0.6171, 0.1213], ["S", "2i", 0.3467, 0.218, 0.3815]], "relaxed_in": "r²SCAN", "starting_structure": "a guess, made by putting other elements into another crystal's structure, and relaxing or resizing it with learned potentials"}, "values": {"host_band_gap_eV": 2.23, "stable_charges": [1, -1], "transition_levels": [{"charges": "+1/-1", "above_valence_band_eV": 0.37, "below_conduction_band_eV": 1.87}]}, "ground_state": {"method": "r²SCAN", "program": "our DFT code", "energy_above_hull_meV_per_atom": 12, "magnetic_order": "none"}, "notes_on_the_results": {"notes": ["Charges from +1 to −1 were calculated, in a supercell of 60 atoms whose images lie 11.1 Å apart. There, at one mean-value k-point, away from Γ, VASP relaxed twelve defect structures with PBEsol, and then, with r²SCAN, the best at each charge that the defect held. A relaxation stops, often at its first step in the second functional, once it is predicted to gain under 4 meV more in the first or 8 meV in the second, and that gain is counted. One that runs out of steps may have up to 50 meV left. The size correction (after Kumagai and Oba) uses a static permittivity of 19 to 20 by axis. Of three sites it is on the one that is lowest at a charge of −1, by 0.05 and 0.12 eV in PBEsol. Its other charges were started only there, and on another site its levels may differ. Of the six sites that S has, only three were calculated.", "VASP then ran HSE06 on two of the defect's structures and on the perfect cell, with the atoms held. Those are the states that were stable in r²SCAN or might become so, and the hybrid hasn't tested any other charge. The valence-band top is the perfect cell's highest level, moved by r²SCAN's step from its k-point to the true top, and the gap of 2.2 eV is HSE06's by our DFT code.", "As the Fermi level rises through the gap, the defect's charge goes from +1 to −1. (+1/−1) lies 0.37 eV above the valence-band top and 1.87 eV below the conduction-band bottom. It takes more than one electron at once (negative U), and there the charge 0 lies 0.34 eV higher by a hydrogen-like estimate.", "Counting from the valence-band top, the study from r²SCAN's energies, in the same gap, has (+1/−1) at 0.21 eV.", "At a charge of −1, it has 4 Sc at 2.10 to 2.16 Å, where S had 4 Sc at 2.56 to 2.64 Å, and lies 0.5 Å off the site, and one Sc atom has moved 0.7 Å towards the defect's site. At a charge of +1, it has 1 S at 1.80 Å and 3 Sc at 2.10 to 2.52 Å, where S had 4 Sc at 2.56 to 2.64 Å (of which 1 Sc is now 3.34 Å away), and lies 1.3 Å off the site.", "The remaining notes are on the crystal's structure and ground state.", "The crystal lies 12 meV per atom above another structure of this formula, one from the Materials Project in space group Fddd."], "on_the_method": {"known_error": "Only two deep acceptors' levels were checked, which were 0.06 and 0.13 eV deeper than measured."}}, "run_times": {"this_property": ["Our DFT code, r²SCAN single point (20 atoms, 24 k-points): 12 s on 4 vCPUs (AMD EPYC).", "Our DFT code, HSE06 single point with band energies (20 atoms, 30 k-points, bands at 5 k-points): 3.9 min on 32 vCPUs (AMD EPYC).", "Our DFT code, r²SCAN single point with band energies (20 atoms, 60 k-points, bands at 4 k-points): 14 s on 16 vCPUs (AMD EPYC).", "Our DFT code, r²SCAN DFPT Γ-point phonons, permittivity and Born charges with their ground state (20 atoms, 40 k-points, further k-points of its own for the field's response): 1.8 min on 16 vCPUs (AMD EPYC).", "pydefect, finite-size charge corrections, 22 runs: 2 to 4 s each on 4 vCPUs, summing to 61 s.", "Its runs, timed or not, include those on the perfect crystal, and the semilocal search for the defect's structures."]}}